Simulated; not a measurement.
{"formula": "Cd4Te3S", "space_group": "Pmn2_1", "property": "lattice thermal conductivity", "of": {"temperature_K": 600}, "method": {"name": "the phonons' Boltzmann equation with three-phonon, four-phonon and isotope scattering, and wave-like tunnelling between branches, on forces from r²SCAN+rVV10", "program": "The DFT code, phono3py 4.13 and FourPhonon 1.3, with our own scripts for the force constants", "known_error": "In our tests near 300 K, some in PBEsol, crystals that were too anharmonic for this method or had imaginary modes came out at 0.3 to 4 times the measured value."}, "notes": ["Te and S are ordered here on sites with like surroundings, over which a real sample may mix them at random. The conductivity is the ordered model's. Scattering by disorder is left out, so the disordered alloy's may be several times lower, above all where it mixes unlike masses.", "An element's sites are numbered in the order in which the structure lists them.", "Wavevectors q are in the reciprocal axes of the conventional cell.", "The values leave out spin–orbit coupling.", "The remaining notes are on the crystal's structure and ground state.", "The gap in r²SCAN+rVV10 is typically 20 to 30% too narrow, by our tests.", "With spin–orbit coupling a gap in r²SCAN+rVV10 is usually too narrow, so it needn't be nearer the real one than the gap without."], "caution": "Some of these results are doubtful; see the notes after them.", "structure": {"cell": {"a": 8.967, "b": 7.758, "c": 7.35}, "sites": [["Cd", "2a", 0, 0.1373, 0], ["Cd", "2a", 0, 0.8262, 0.4629], ["Cd", "4b", 0.2339, 0.6756, 0.0019], ["Te", "2a", 0, 0.1593, 0.6167], ["Te", "4b", 0.248, 0.3298, 0.1184], ["S", "2a", 0, 0.8284, 0.1166]], "relaxed_in": "r²SCAN+rVV10", "starting_structure": "a calculated one from the Alexandria database"}, "values": {"conductivity_W_per_m_K": null}, "ground_state": {"method": "r²SCAN+rVV10", "program": "dft", "energy_above_hull_meV_per_atom": 14, "magnetic_order": "none"}, "notes_on_the_results": {"notes": ["The conductivity isn't settled, since in displacements as large as thermal motion's at 600 K the cubic forces are 33.9% of the harmonic ones, and we trust force constants of the lattice at rest only up to 30%. Its phonons' widths are on average 6.7% of their frequencies. The fitted force constants give no imaginary phonon.", "The solution itself came to 1.23 W/(m K), as a mean over directions. That and the figures below may be far off, and count as no values. In our tests, crystals that were too anharmonic mostly came out at 0.4 to 0.9 times their measured conductivities, but CuI at 4 times. The force constants were fitted to the forces in 86 randomly displaced supercells, with Born charges found by perturbation theory with r²SCAN.", "By direction, the solution came to 1.19 W/(m K) along a, 1.13 along b and 1.36 along c.", "The heat capacity is 1.28 MJ/(m³ K). In displacements as large as classical thermal motion's, the cubic forces are 34% of the harmonic ones. The strongest bonds set that figure, which says little of a loosely held atom. Over all the modes, most of which carry little heat, the phonons' widths are on average 6.7% of their frequencies, and would be 3.7% without four-phonon scattering. Four-phonon collisions make 38% of the scattering of those that carry the heat.", "Half of the heat is carried by phonons below 20 cm⁻¹, and nine tenths below 63, in a spectrum that reaches 279 and whose widest gap runs from 164 to 257. Half is carried by free paths of over 53 nm, in modes that hold 0.45% of the heat capacity. Half is carried by phonons that are faster than 1.5 km/s, and half by those that live longer than 32 ps. These medians follow whichever modes still carry the heat, so more scattering can raise them.", "By frequency, 47% of the heat is carried below 20 cm⁻¹, and from there, in steps of 10 cm⁻¹, the shares are 28, 7, 5, 3, 3, 3 and 3%, with 3% above 90. By branch, counted from the lowest at each wavevector, the first 6 carry 26, 29, 21, 1, 1 and 1%, and the other 42 together 21%.", "These are the 8 modes with the largest shares of the heat on this mesh of 441 wavevectors, each with its number of equivalent wavevectors, its frequency, speed and lifetime, and their joint share: branch 3 at q = (0, 0, 1/9), ×2, 19 cm⁻¹, 3.8 km/s, 53 ps, 4.2%; branch 3 at q = (0, 1/7, 0), ×2, 21 cm⁻¹, 3.2 km/s, 52 ps, 4.0%; branch 3 at q = (1/7, 0, 0), ×2, 18 cm⁻¹, 3.2 km/s, 58 ps, 3.7%; branch 2 at q = (1/7, 1/7, 1/9), ×8, 15 cm⁻¹, 1.7 km/s, 61 ps, 3.3%; branch 3 at q = (1/7, 0, 1/9), ×4, 24 cm⁻¹, 3.2 km/s, 32 ps, 3.3%; branch 2 at q = (0, 1/7, 1/9), ×4, 14 cm⁻¹, 1.9 km/s, 73 ps, 2.9%; branch 2 at q = (1/7, 0, 1/9), ×4, 13 cm⁻¹, 1.8 km/s, 77 ps, 2.6%; branch 3 at q = (0, 1/7, 1/9), ×4, 26 cm⁻¹, 3.2 km/s, 22 ps, 2.5%. The modes nearest Γ also stand for the longer waves that the mesh misses, so their shares, and those of the lowest frequencies, depend on the mesh. The four-phonon rates are sampled at random, so the lifetime and share of a mode that is scattered mostly that way can be far off.", "It would be 68% higher without four-phonon scattering, the same with one isotope of each element, and the same by relaxation times, which treat every collision as resisting the flow. Tunnelling between modes gives 12% of it, or 0.14 W/(m K), which is left out of the shares of the heat above. Our own correction for the longest sound waves, which phono3py's mesh samples poorly, gives 15% of the conductivity. In grains of 100 nm, whose walls scatter every phonon, it is 0.82 W/(m K), or 67% as much. That includes 0.14 W/(m K) of tunnelling, which was calculated again with the walls' scattering added to the modes' widths. Of the heat in those grains, tunnelling aside, half is carried below 25 cm⁻¹ and nine tenths below 77, and the lowest three branches carry 62%. With tunnelling, the conductivity within such a grain is 0.82 W/(m K) along a, 0.76 along b and 0.88 along c. Tunnelling isn't calculated again for the mean values without four-phonon scattering and with one isotope of each element, but is held at 0.14 W/(m K).", "By the fitted force constants, the lowest optical mode at Γ is 27 cm⁻¹, moving the atoms mostly along a, with 52% of its kinetic energy on Cd (26% on Cd1 and 25% on Cd2) and 48% on Te (47% on Te2); and the lowest mode of the waves that double the cell, at q = (0, 1/2, 0), is 21 cm⁻¹, moving the atoms mostly along a, with 53% of its kinetic energy on Cd (22% on Cd1 and 19% on Cd2) and 45% on Te (38% on Te2). Under 40 cm⁻¹ the fit can be off by tens of cm⁻¹, and can hide a weak instability. A mode can be low because its atoms are heavy, so these shares needn't show which atom is held most loosely.", "At 600 K its phonons are strongly damped. Heat then also shifts their frequencies, which is left out, and can change the value by a third or more.", "A separate calculation of its harmonic spectrum, by frozen waves, found no imaginary mode at its own wavevectors.", "The remaining notes are on the crystal's structure and ground state.", "The ground state's band edges weren't searched for again with spin–orbit coupling, so its gap with that may be too wide."]}, "run_times": {"this_property": ["Drawing of randomly displaced supercells: 2 s on 4 vCPUs (AMD EPYC).", "r²SCAN+rVV10 single point, 90 runs: from 11 s (48 atoms, 4 k-points) to 71 s (80 atoms, 2×2×2 k-mesh) on 16 vCPUs, summing to 39 min.", "r²SCAN DFPT permittivity and Born charges with their ground state (16 atoms, 54 k-points, 250-point k-mesh for the density and further k-points of its own for the field's response): 5.6 min on 16 vCPUs (AMD EPYC).", "phono3py and FourPhonon, phonon Boltzmann transport with three-phonon scattering and randomly sampled four-phonon processes, after a fit of force constants to given forces (16 atoms, 441 three-phonon q-points): 4.3 min on 16 vCPUs (AMD EPYC).", "Together these used 13 vCPU-hours."]}}